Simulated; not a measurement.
{"formula": "CrCo6Ga5", "space_group": "Cmmm", "property": "relaxed structure and formation energy", "method": {"name": "r²SCAN", "program": "dft", "known_error": "On magnetic metals in our tests, it missed measured formation enthalpies by 0.08 eV per atom and volumes by 2% on average. Its competing phases and elements may have used any of our builds. Put on one zero, their energies agreed within 0.13 meV per atom in nine of ten, but about one magnetic run in fifty ended in another state."}, "notes": ["A learned potential took the relaxation's first steps, and DFT finished it. No distortion of lower symmetry was looked for, except any that an order of spins or orbitals brings, so the crystal may be unstable against one.", "The hull is built from a list of measured and predicted phases of these elements, in the same method. Most of those were relaxed by a learned potential and then loosely by DFT, which in a few left the potential's cell as it was.", "In our tests the cohesive energies of 22 transition metals missed by 0.4 eV per atom on average, and a compound carries its elements' errors in proportion.", "The states at the Fermi level are averaged over about 0.1 eV.", "A label such as Co1 counts that element's sites, in the structure's order.", "Our list of phases has no other structure of this formula, so none was compared.", "r²SCAN puts the magnetic metals Cr, Fe and Co too low in energy beside many of their compounds, so one that has been made can seem unstable, most of all where that element is among its competing phases. In our tests, the formation energies of CoSb, Co₂P, Zr₂Co, HfCo₂, FeGe, FeSi and Cr₃Si lay about 0.1 to 0.2 eV per atom above measured ones, but those of Pt's alloys with Cr or Fe (CrPt₃, FePt, FePt₃ and Fe₃Pt) lay about as far below.", "r²SCAN can give a metal moments that are too large, or that the real one lacks, and can choose the wrong order."], "structure": {"cell": {"a": 4.083, "b": 12.258, "c": 5.586}, "sites": [["Cr", "2a", 0, 0, 0], ["Co", "4l", 0, 0.5, 0.2543], ["Co", "8n", 0, 0.168, 0.2502], ["Ga", "2d", 0, 0, 0.5], ["Ga", "4i", 0, 0.3384, 0], ["Ga", "4j", 0, 0.3336, 0.5]], "relaxed_in": "r²SCAN", "before_relaxation": {"source": "a calculated one from the Alexandria database", "space_group": "Cmmm", "cell": {"a": 4.086, "b": 12.261, "c": 5.707}, "sites": [["Cr", "2a", 0, 0, 0], ["Co", "4l", 0, 0.5, 0.2527], ["Co", "8n", 0, 0.1678, 0.2494], ["Ga", "2d", 0, 0, 0.5], ["Ga", "4i", 0, 0.3387, 0], ["Ga", "4j", 0, 0.3338, 0.5]]}}, "values": {"formation_energy_eV_per_atom": -0.137, "energy_above_hull_meV_per_atom": 20, "cohesive_energy_eV_per_atom": 3.97, "band_gap_eV": 0.0, "states_at_fermi_level_per_eV_per_atom": 0.41, "unenhanced_sommerfeld_coefficient_mJ_per_K2_per_mol_of_atoms": 0.96, "density_g_per_cm3": 8.96, "volume_Å3_per_atom": 11.65, "magnetic_order": "antiferromagnetic", "kind_of_order_is_decided_in_this_method": true, "net_moment_μB_per_formula_unit": 0.0, "dimensions_of_bonding": 3, "is_polar": false, "nearest_neighbours_Å": {"Co–Ga": 2.44, "Cr–Co": 2.49}, "neighbours": {"Cr": "8 Co at 2.49 Å and 6 Ga (2 at 2.79 and 4 at 2.84 Å)", "Co1": "6 Ga (2 at 2.44 and 4 at 2.46 Å), 2 Cr at 2.49 Å and 6 Co (1 at 2.75, 1 at 2.84 and 4 at 2.90 Å)", "Co2": "7 Ga at 2.46 to 2.51 Å, 1 Cr at 2.49 Å and 6 Co (2 at 2.79, 2 at 2.87 and 2 at 2.90 Å)", "Ga1": "8 Co (4 at 2.46 and 4 at 2.49 Å), 2 Cr at 2.79 Å and 4 Ga at 2.89 Å", "Ga2": "8 Co (2 at 2.44, 4 at 2.48 and 2 at 2.51 Å), 2 Ga at 2.79 Å and 2 Cr at 2.84 Å", "Ga3": "8 Co (4 at 2.46 and 4 at 2.47 Å) and 6 Ga (2 at 2.79 and 4 at 2.89 Å)"}, "lowest_mixture_of_other_formulas": [{"formula": "CoGa", "space_group": "Pm-3m", "share_of_atoms": 0.833, "formation_energy_eV_per_atom": -0.189, "structure_is_from": "the Materials Project"}, {"formula": "Co", "share_of_atoms": 0.083}, {"formula": "Cr", "share_of_atoms": 0.083}], "energy_above_that_mixture_meV_per_atom": 20}, "notes_on_the_results": {"notes": ["The formation energy is relative to antiferromagnetic bcc Cr, ferromagnetic fcc Co (lower in r²SCAN than its usual form) and α-Ga.", "The relaxed crystal is itself among the listed phases, one from Alexandria."]}, "run_times": {"relaxation_and_ground_state": ["The learned potential PET-OMat, first guess at the structure, which DFT may not use (12 atoms): 11 s on 4 vCPUs (AMD EPYC).", "r²SCAN single point, 16 runs: from 13 s (12 atoms, 72 k-points, spin-polarised) to 3.3 min (12 atoms, 576 k-points, spin-polarised) on 4 vCPUs, summing to 15 min.", "r²SCAN single point, 2 runs (12 atoms, spin-polarised): 12 s (320 k-points, light settings) and 22 s (576 k-points) on 16 vCPUs (AMD EPYC).", "r²SCAN single point (24 atoms, 288 k-points, spin-polarised): 6 s on one H100 GPU.", "r²SCAN relaxation, 4 runs (spin-polarised): from 57 s to 91 s (both of those: 12 atoms, 270 k-points, 6 steps) on 4 vCPUs, summing to 5.2 min.", "r²SCAN relaxation (24 atoms, 150 k-points, spin-polarised, 6 steps): 81 s on 16 vCPUs (AMD EPYC).", "r²SCAN single point, 8 runs (spin-polarised, light settings): from 64 s to 5.8 min (both of those: 12 atoms, 320 k-points) on 4 vCPUs, summing to 26 min.", "r²SCAN single point, 12 runs (spin-polarised, light settings): from 1.8 min to 7.8 min (both of those: 12 atoms, 320 k-points) on 16 vCPUs (AMD EPYC), summing to 49 min.", "r²SCAN single point, 6 runs (spin-polarised, light settings): from 44 s (12 atoms, 320 k-points) to 5.5 min (48 atoms, 80 k-points) on one H100 GPU, summing to 13 min.", "r²SCAN single point, with its SCF unconverged, 11 runs (spin-polarised, light settings): from 5.2 min (24 atoms, 160 k-points) to 25 min (12 atoms, 320 k-points) on 4 vCPUs, summing to 2.4 h.", "r²SCAN single point with band energies (24 atoms, 288 k-points, bands at 147 k-points, spin-polarised): 50 s on 16 vCPUs (AMD EPYC).", "Together these used 26 vCPU-hours and 13 min of an H100."]}}